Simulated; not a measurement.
{"material": "Be(0001) on C(0001) (graphite structure)", "family": "metal films on ceramics with which they would react", "design": {"metal": "Be(0001)", "substrate": "graphite(0001)"}, "interface": "Be(0001) on C(0001) (graphite structure)", "metal_structure": "hcp", "model": "A clean film on a clean face, at 0 K. It is strained to a common cell with at least six of its atoms to a layer, and never to a smaller one or a multiple of that, even where the two lattices match, so it usually meets the face at many different sites. The work of adhesion is the work to part them, or twice the metal's surface energy if that is less. The contact angle follows from it by the Young–Dupré equation.", "method": "r²SCAN+rVV10 with PAW at 450 eV, in the DFT code. The learned potential PET-MAD searched for the face's reconstruction and the film's placing, and DFT relaxed the lowest that it found, with the ceramic's lower half held and the film's outer layers rigid. There is no dipole correction. The ceramic's surface energy is for a slab 50 Å thick, with four times the layers of the one under the film and all its atoms free, by r²SCAN+rVV10, with its own PAW datasets and a smooth cutoff centred on 450 eV, with a dipole correction and 0.05 eV of smearing. A slab half as thick gives the same within 1%. Each material's crystal, the ceramic's surface energy, the metal's and an insulator's band edges were calculated once beforehand, and aren't among this design's timed runs. The crystals and edges are from the DFT code, and a surface energy whose method isn't given above is from the DFT code.", "check_against_measurements": {"summary": "This method failed its check. On 45 pairs that would react, changes in the work of adhesion were 1.3 J/m² from those of liquid drops, mostly read at second hand, where 0.45 was allowed and predicting none gives 0.94. Under half of the large changes had the right sign. The drops' works were divided by 0.78, for temperature. A real drop lies on the products of its reaction, while this film lies on the unreacted crystal. The angle was not scored, and the height and any barrier are unchecked.", "properties": {}}, "known_limit": "The work to part is the strained film's, while the metal's surface energy is the unstrained one. The contact angle, the cap on the work of adhesion and any interface energy therefore mix the two, and may be biased where the strain changes the film's area by over 5%, as it does in this cell. The size of that bias wasn't calculated.", "caution": "Some of these results are doubtful; see the notes after them.", "work_of_adhesion_J_per_m2": 0.35, "work_to_part_J_per_m2": 0.35, "work_to_part_before_sides_relax_J_per_m2": 0.35, "work_to_part_by_PET_MAD_J_per_m2": 0.01, "given_back_as_sides_relax_J_per_m2": {"film": 0.0, "ceramic": 0.0}, "contact_angle_degrees": 145, "metal_surface_energy_J_per_m2": 1.99, "ceramic_surface_energy_mean_of_both_faces_J_per_m2": 0.22, "first_layer_above_highest_ceramic_atom_angstrom": 3.78, "first_layer_to_nearest_ceramic_atom": {"Be–C": {"least_angstrom": 3.78, "mean_angstrom": 3.86, "film_atoms": 9, "film_atoms_near_the_least": 9, "near_means_within_angstrom": 0.35}}, "in_the_top_angstrom_of_a_cell_of_the_bare_face": "2 C", "area_angstrom2": 36.5, "film_principal_strains": [-0.0419, -0.042], "angle_as_laid_between_film_shortest_in_plane_bond_and_face_shortest_repeat_degrees": 19.1, "k_mesh": [5, 5, 1], "structure_relaxed_by_PET_MAD": {"cell_angstrom": [[-6.138, 2.126, 0.0], [1.228, -6.379, 0.0], [0.0, 0.0, 31.517]], "elements": ["C", "C", "C", "C", "C", "C", "C", "C", "C", "C", "C", "C", "C", "C", "C", "C", "C", "C", "C", "C", "C", "C", "C", "C", "C", "C", "C", "C", "C", "C", "C", "C", "C", "C", "C", "C", "C", "C", "C", "C", "C", "C", "C", "C", "C", "C", "C", "C", "C", "C", "C", "C", "C", "C", "C", "C", "Be", "Be", "Be", "Be", "Be", "Be", "Be", "Be", "Be", "Be", "Be", "Be", "Be", "Be", "Be", "Be", "Be", "Be", "Be", "Be", "Be", "Be", "Be", "Be", "Be", "Be", "Be", "Be", "Be", "Be", "Be", "Be", "Be", "Be", "Be", "Be"], "positions_angstrom": [[-2.492, -4.269, 5.5], [-3.719, -2.143, 5.5], [-4.947, -0.017, 5.5], [-0.037, -4.269, 5.5], [-1.264, -2.143, 5.5], [-2.492, -0.017, 5.5], [-0.037, -0.017, 5.5], [-1.264, -3.561, 5.5], [-2.492, -1.434, 5.5], [-3.719, 0.692, 5.5], [-4.947, -1.434, 5.5], [-0.037, -1.434, 5.5], [-0.037, -5.687, 5.5], [-3.719, -3.561, 5.5], [-2.455, -4.252, 9.065], [-3.683, -2.126, 9.065], [-4.91, 0.0, 9.065], [-0.0, -4.252, 9.065], [-1.228, -2.126, 9.065], [-2.455, 0.0, 9.065], [0.0, 0.0, 9.065], [-2.455, -2.835, 9.065], [-3.683, -0.709, 9.065], [-4.91, 1.418, 9.065], [-0.0, -2.835, 9.065], [-1.228, -0.709, 9.065], [-1.228, -4.961, 9.065], [-4.91, -2.835, 9.065], [-2.447, -4.269, 12.728], [-3.674, -2.143, 12.728], [-4.902, -0.016, 12.729], [0.008, -4.269, 12.728], [-1.219, -2.143, 12.728], [-2.447, -0.016, 12.729], [0.008, -0.017, 12.728], [-1.219, -3.56, 12.729], [-2.447, -1.434, 12.729], [-3.674, 0.692, 12.728], [-4.902, -1.434, 12.728], [0.008, -1.434, 12.729], [0.008, -5.686, 12.729], [-3.674, -3.56, 12.729], [-2.444, -4.278, 16.381], [-3.671, -2.151, 16.385], [-4.899, -0.025, 16.387], [0.012, -4.278, 16.391], [-1.216, -2.152, 16.387], [-2.444, -0.025, 16.385], [-4.898, -4.277, 16.384], [-2.444, -2.86, 16.385], [-3.671, -0.733, 16.384], [-4.899, 1.392, 16.385], [0.011, -2.86, 16.391], [-1.216, -0.734, 16.382], [-1.216, -4.986, 16.386], [-4.898, -2.86, 16.388], [-6.616, -2.985, 20.56], [-7.435, 1.268, 20.572], [-4.57, -3.692, 20.566], [-7.026, -0.859, 20.556], [-5.39, 0.56, 20.56], [-8.663, -2.276, 20.572], [-4.98, -1.567, 20.562], [-9.481, 1.978, 20.563], [-9.071, -0.15, 20.566], [-8.256, 2.214, 22.417], [-7.846, 0.086, 22.418], [-6.209, 1.505, 22.418], [-7.437, -2.039, 22.416], [-5.8, -0.622, 22.415], [-10.302, 2.922, 22.417], [-5.391, -2.747, 22.417], [-9.893, 0.796, 22.416], [-9.483, -1.33, 22.418], [-6.622, -2.986, 24.232], [-7.44, 1.267, 24.232], [-4.576, -3.694, 24.232], [-7.031, -0.86, 24.232], [-5.394, 0.558, 24.232], [-8.668, -2.277, 24.232], [-4.985, -1.568, 24.232], [-9.486, 1.975, 24.232], [-9.077, -0.151, 24.232], [-8.258, 2.212, 26.017], [-7.849, 0.085, 26.017], [-6.212, 1.503, 26.017], [-7.44, -2.041, 26.017], [-5.803, -0.623, 26.017], [-10.304, 2.92, 26.017], [-5.394, -2.75, 26.017], [-9.895, 0.794, 26.017], [-9.486, -1.332, 26.017]]}, "structure_relaxed_by_DFT": {"cell_angstrom": [[-6.138, 2.126, 0.0], [1.228, -6.379, 0.0], [0.0, 0.0, 31.517]], "elements": ["C", "C", "C", "C", "C", "C", "C", "C", "C", "C", "C", "C", "C", "C", "C", "C", "C", "C", "C", "C", "C", "C", "C", "C", "C", "C", "C", "C", "C", "C", "C", "C", "C", "C", "C", "C", "C", "C", "C", "C", "C", "C", "C", "C", "C", "C", "C", "C", "C", "C", "C", "C", "C", "C", "C", "C", "Be", "Be", "Be", "Be", "Be", "Be", "Be", "Be", "Be", "Be", "Be", "Be", "Be", "Be", "Be", "Be", "Be", "Be", "Be", "Be", "Be", "Be", "Be", "Be", "Be", "Be", "Be", "Be", "Be", "Be", "Be", "Be", "Be", "Be", "Be", "Be"], "positions_angstrom": [[-2.492, -4.269, 5.5], [-3.719, -2.143, 5.5], [-4.947, -0.017, 5.5], [-0.037, -4.269, 5.5], [-1.264, -2.143, 5.5], [-2.492, -0.017, 5.5], [-0.037, -0.017, 5.5], [-1.264, -3.561, 5.5], [-2.492, -1.434, 5.5], [-3.719, 0.692, 5.5], [-4.947, -1.434, 5.5], [-0.037, -1.434, 5.5], [-0.037, -5.687, 5.5], [-3.719, -3.561, 5.5], [-2.455, -4.252, 9.065], [-3.683, -2.126, 9.065], [-4.91, 0.0, 9.065], [0.0, -4.252, 9.065], [-1.228, -2.126, 9.065], [-2.455, 0.0, 9.065], [0.0, 0.0, 9.065], [-2.455, -2.835, 9.065], [-3.683, -0.709, 9.065], [-4.91, 1.418, 9.065], [0.0, -2.835, 9.065], [-1.228, -0.709, 9.065], [-1.228, -4.961, 9.065], [-4.91, -2.835, 9.065], [-2.463, -4.279, 12.487], [-3.69, -2.153, 12.487], [-4.918, -0.027, 12.487], [-0.008, -4.279, 12.486], [-1.235, -2.153, 12.487], [-2.463, -0.027, 12.487], [-0.008, -0.027, 12.487], [-1.235, -3.57, 12.486], [-2.463, -1.444, 12.486], [-3.69, 0.682, 12.487], [-4.918, -1.444, 12.486], [-0.008, -1.444, 12.486], [-0.008, -5.696, 12.486], [-3.69, -3.57, 12.486], [-2.485, -4.309, 15.9], [-3.713, -2.183, 15.9], [-4.94, -0.057, 15.9], [-0.03, -4.309, 15.9], [-1.258, -2.183, 15.9], [-2.485, -0.057, 15.9], [-4.94, -4.309, 15.9], [-2.485, -2.892, 15.9], [-3.713, -0.766, 15.9], [-4.94, 1.36, 15.9], [-0.03, -2.892, 15.9], [-1.258, -0.766, 15.9], [-1.258, -5.018, 15.9], [-4.94, -2.892, 15.9], [-6.62, -2.981, 19.682], [-7.438, 1.271, 19.681], [-4.574, -3.69, 19.682], [-7.029, -0.855, 19.68], [-5.393, 0.562, 19.681], [-8.666, -2.272, 19.68], [-4.984, -1.564, 19.682], [-9.484, 1.98, 19.682], [-9.075, -0.146, 19.684], [-8.257, 2.216, 21.578], [-7.848, 0.09, 21.579], [-6.211, 1.508, 21.578], [-7.439, -2.036, 21.578], [-5.802, -0.619, 21.578], [-10.303, 2.925, 21.578], [-5.393, -2.745, 21.578], [-9.894, 0.799, 21.579], [-9.485, -1.327, 21.579], [-6.621, -2.981, 23.438], [-7.439, 1.271, 23.438], [-4.575, -3.69, 23.438], [-7.03, -0.855, 23.438], [-5.393, 0.562, 23.438], [-8.667, -2.272, 23.438], [-4.984, -1.564, 23.438], [-9.485, 1.98, 23.438], [-9.076, -0.146, 23.438], [-8.258, 2.216, 25.223], [-7.848, 0.09, 25.223], [-6.212, 1.508, 25.223], [-7.439, -2.036, 25.223], [-5.802, -0.619, 25.223], [-10.304, 2.925, 25.223], [-5.393, -2.745, 25.223], [-9.894, 0.799, 25.223], [-9.485, -1.328, 25.223]]}, "notes_on_the_results": {"warnings": ["The film lies on a thinner slab than the surface energy is for, and wasn't tried on a thicker one.", "PET-MAD has no long-range dispersion, and widens the gaps between this crystal's layers. The lowest is held 6% too wide. DFT may have stopped before the upper ones closed, so a rise of the whole top layer isn't the film's doing, and the work to part may be a little low.", "The film lies far from the ceramic, and its relaxation tested each atom's force but not the net pull on the film. So it may lie a little high, which would make the work to part a little low.", "By PET-MAD's energies of known phases, these two would react, by 0.29 eV an atom. This is their contact before any new phase has grown."]}, "run_times": ["search of a film's placings with PET-MAD (92 atoms): 45 s on 16 vCPUs (Intel Xeon).", "r²SCAN+rVV10 relaxation of a slab, 5 runs (36 to 92 atoms): 33 to 941 s each on 16 vCPUs (Intel Xeon)."]}